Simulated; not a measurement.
{"formula": "C15H8BrNS2", "space_group": "P-1", "property": "band gap under pressure", "method": {"name": "r²SCAN+rVV10, from cells of slightly less and more volume with the shape and atoms relaxed, at 0 K", "program": "dft", "known_error": "In our tests of r²SCAN on nine mostly stiff crystals without moments, the gap's dE/d ln V was on average 1.0 eV from the measured one and its dE/dP 7 meV per GPa, though a soft crystal's error per GPa can be many times that."}, "notes": ["Its molecules, chains or layers are only weakly bound to one another, so the modulus, and any slope per GPa, is rough.", "The remaining notes are on the crystal's structure and ground state.", "In a crystal of molecules, the gap in r²SCAN+rVV10 was typically 35 to 45% narrower than by G₀W₀ in our tests."], "structure": {"cell": {"a": 6.865, "b": 6.936, "c": 13.515, "alpha": 88.35, "beta": 89.91, "gamma": 79.36}, "sites": [["C", "2i", 0.0044, 0.2562, 0.1798], ["C", "2i", 0.019, 0.2482, 0.5662], ["C", "2i", 0.0281, 0.7424, 0.004], ["C", "2i", 0.0551, 0.2366, 0.6671], ["C", "2i", 0.0893, 0.2217, 0.0862], ["C", "2i", 0.1041, 0.7196, 0.2677], ["C", "2i", 0.1056, 0.7196, 0.1619], ["C", "2i", 0.1205, 0.2253, 0.2646], ["C", "2i", 0.1746, 0.6971, 0.4707], ["C", "2i", 0.2936, 0.152, 0.0795], ["C", "2i", 0.2954, 0.6628, 0.1243], ["C", "2i", 0.2982, 0.6645, 0.306], ["C", "2i", 0.3227, 0.1573, 0.2555], ["C", "2i", 0.3349, 0.6539, 0.4073], ["C", "2i", 0.4109, 0.1187, 0.1638], ["H", "2i", 0.0549, 0.2553, 0.3366], ["H", "2i", 0.1419, 0.2142, 0.5152], ["H", "2i", 0.1534, 0.6891, 0.8128], ["H", "2i", 0.204, 0.1929, 0.6964], ["H", "2i", 0.2006, 0.6885, 0.5499], ["H", "2i", 0.3588, 0.1262, 0.007], ["H", "2i", 0.4311, 0.9357, 0.8417], ["H", "2i", 0.4849, 0.6144, 0.4359], ["N", "2i", 0.0423, 0.2365, 0.9063], ["S", "2i", 0.288, 0.6645, 0.9983], ["S", "2i", 0.478, 0.6139, 0.2132], ["Br", "2i", 0.4842, 0.1231, 0.3708]], "relaxed_in": "r²SCAN+rVV10", "starting_structure": "a measured one from the Crystallography Open Database"}, "values": {"gap_slope_with_pressure_meV_per_GPa": -102, "gap_slope_with_log_volume_eV": 1.13, "least_direct_gap_slope_with_log_volume_eV": 1.14, "hydrostatic_bulk_modulus_GPa": 11.1}, "ground_state": {"method": "r²SCAN+rVV10", "program": "dft", "energy_above_hull_meV_per_atom": 254, "band_gap_eV": 2.23, "magnetic_order": "none"}, "notes_on_the_results": {"notes": ["With 2% less and more volume (steps of 0.02 in ln V), and the shape and atoms relaxed, the pressure changes by +0.24 and −0.20 GPa, which is a bulk modulus of 11.1 GPa. Each 1% of volume changes a by 0.43%, b by 0.43% and c by 0.18%, and the angles too.", "The r²SCAN+rVV10 gap changes by −23 meV when squeezed and by +22 meV when stretched, so dE/d ln V is 1.13 eV and dE/dP is −102.0 meV per GPa.", "The gap stays direct, so the least direct gap has nearly the same slope."]}, "run_times": {"this_property": ["r²SCAN+rVV10 relaxation in a fixed cell, 11 runs (54 atoms, 72 k-points): from 42 s (1 step) to 4.2 min (9 steps) on 16 vCPUs (Intel Xeon), summing to 20 min.", "r²SCAN+rVV10 single point with band energies, 3 runs (54 atoms, bands at 63 k-points): from 23 s (16 k-points) to 33 s (18 k-points) on 16 vCPUs (Intel Xeon), summing to 82 s.", "Together these used 5.6 vCPU-hours."]}}